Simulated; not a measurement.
{"formula": "C5H5N9O6", "space_group": "P-1", "property": "orbital make-up of the electronic states", "method": {"name": "r²SCAN+rVV10, with Löwdin's projections of the states", "program": "our DFT code", "known_error": "In our tests on 61 crystals, our DFT code and VASP agreed within 0.05 eV on a centre and 1 point on a share nine times in ten, but another choice of orbitals often changes a share by 10 to 60% of itself, and typically moves a centre by 0.1 eV, or by 0.3 for an early metal's d and 0.7 for a metal's p."}, "notes": ["Our DFT code projects the states on free atoms' orbitals, made orthogonal by Löwdin's method, and our own script averages over energy, so counts and shares are approximate.", "A shell's centre is the mean energy of the middle 80% of its filled states, over all its element's atoms, and its marks are the means around their 10% and 90% points. Its count includes its share of the bonds, so a formally empty shell has one too.", "What a shell has below the lowest energy that is counted, as in the 2s bands of N, O and F, is left out, so its count can be short.", "Energies are from the valence-band top, and states are counted down to −12 eV. A shell may have gaps between its marks, so its centre is a mean and needn't be a level. Weight in a distant band can pull a mark far out, and the centre too.", "The shares of the highest filled and the lowest empty state are means over any states that are degenerate with them. Those within 0.3 eV can differ, since a flatter band nearby can outweigh that state.", "The rest of the states lies in shells that aren't named, such as most elements' outer s, or in no orbital, as between the atoms.", "The remaining notes are on the crystal's structure and ground state.", "In a crystal of molecules, the gap in r²SCAN+rVV10 was typically 35 to 45% narrower than by G₀W₀ in our tests."], "values": {"filled_shells": {"C 2p": {"electrons_per_atom": 2.4, "centre_eV": -4.61, "lower_mark_eV": -9.4, "upper_mark_eV": -0.4}, "H 1s": {"electrons_per_atom": 0.5, "centre_eV": -6.57, "lower_mark_eV": -8.2, "upper_mark_eV": -5.0}, "O 2p": {"electrons_per_atom": 4.4, "centre_eV": -2.93, "lower_mark_eV": -7.8, "upper_mark_eV": -0.7}, "N 2p": {"electrons_per_atom": 2.9, "centre_eV": -5.14, "lower_mark_eV": -8.7, "upper_mark_eV": -0.7}}, "shares_within_0.3_eV_of_the_valence_band_top_percent": {"N 2p": 42, "C 2p": 38, "O 2p": 13, "the rest": 7}, "shares_within_0.3_eV_of_the_conduction_band_bottom_percent": {"O 2p": 47, "N 2p": 38, "C 2p": 13, "the rest": 3}, "shares_of_the_highest_filled_state_percent": {"N 2p": 42, "C 2p": 41, "O 2p": 10, "the rest": 7}, "shares_of_the_lowest_empty_state_percent": {"O 2p": 46, "N 2p": 38, "C 2p": 13, "the rest": 3}}, "structure": {"cell": {"a": 5.214, "b": 8.981, "c": 12.194, "alpha": 109.22, "beta": 99.37, "gamma": 102.85}, "sites": [["C", "2i", 0.0464, 0.4201, 0.1898], ["C", "2i", 0.0592, 0.704, 0.7709], ["C", "2i", 0.1151, 0.2133, 0.4796], ["C", "2i", 0.3166, 0.1725, 0.4231], ["C", "2i", 0.3207, 0.7757, 0.8472], ["H", "2i", 0.0253, 0.8337, 0.0939], ["H", "2i", 0.1069, 0.3598, 0.911], ["H", "2i", 0.1664, 0.1985, 0.8134], ["H", "2i", 0.3133, 0.2608, 0.9601], ["H", "2i", 0.4819, 0.1277, 0.4496], ["O", "2i", 0.1123, 0.7566, 0.3728], ["O", "2i", 0.2084, 0.1255, 0.631], ["O", "2i", 0.2624, 0.0336, 0.066], ["O", "2i", 0.3746, 0.6141, 0.1678], ["O", "2i", 0.4435, 0.0085, 0.8085], ["O", "2i", 0.4773, 0.5243, 0.3096], ["N", "2i", 0.0475, 0.7331, 0.5838], ["N", "2i", 0.0575, 0.257, 0.3237], ["N", "2i", 0.0666, 0.1944, 0.5865], ["N", "2i", 0.1378, 0.2458, 0.8977], ["N", "2i", 0.1403, 0.5764, 0.8988], ["N", "2i", 0.2758, 0.2016, 0.3233], ["N", "2i", 0.3175, 0.5282, 0.2255], ["N", "2i", 0.3664, 0.6963, 0.9213], ["N", "2i", 0.4873, 0.0743, 0.1366]], "relaxed_in": "r²SCAN+rVV10", "starting_structure": "a measured one from the Crystallography Open Database"}, "ground_state": {"method": "r²SCAN+rVV10", "program": "our DFT code", "energy_above_hull_meV_per_atom": 607, "magnetic_order": "none"}, "run_times": {"this_property": ["Our DFT code, r²SCAN+rVV10 single point with density of states (50 atoms, 45 k-points, 385-point k-mesh for the density of states): 1.7 min on 16 vCPUs (AMD EPYC)."]}}